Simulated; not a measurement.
{"formula": "Zn2SiO5", "space_group": "Imm2", "property": "Seebeck coefficient against doping and temperature", "of": {"carriers": "holes"}, "method": {"name": "Boltzmann equation at a constant relaxation time, on r²SCAN's bands with spin–orbit coupling", "program": "The DFT code and BoltzTraP2 26.3.1", "known_error": "In our only tests with gaps over 1 eV in r²SCAN, on three oxides and TiCoSb, whose gaps reach 2.2 eV, it fell short of all 14 measured coefficients, typically by a third."}, "notes": ["BoltzTraP2 interpolated the bands from 89 k-points that symmetry leaves distinct, and misses further points near the edges by about 1 meV.", "Each mass is that of one parabolic band with as many holes and the same conductivity or Seebeck coefficient.", "The values without an axis are for grains of all orientations side by side.", "While one sign of carrier conducts, the coefficient depends on how the relaxation time changes with energy, and not on its length. The second set of values has scattering in proportion to the density of states, which in doped crystals missed measurements by more, nearly always falling short, and sometimes had the wrong sign.", "The highest power factor is sought among the dopings of 10¹⁷ to 10²¹ per cm³ that give the coefficient the carriers' own sign, and leave the Fermi level within 0.5 eV of the gap.", "Doping only moves the Fermi level in the static crystal's bands, which is crude at 10²¹ per cm³. Phonon drag and polarons are left out, and whether the crystal can be so doped or so heated isn't calculated.", "The remaining notes are on the crystal's structure and ground state.", "The gap in r²SCAN is typically 20 to 30% too narrow, by our tests."], "caution": "Some of these results are doubtful; see the notes after them.", "structure": {"cell": {"a": 7.686, "b": 11.125, "c": 5.078}, "sites": [["Zn", "8e", 0.2222, 0.1541, 0], ["Si", "4d", 0, 0.1376, 0.488], ["O", "2a", 0, 0, 0.3782], ["O", "2b", 0, 0.5, 0.629], ["O", "4c", 0.3471, 0, 0.9613], ["O", "4d", 0, 0.1431, 0.8072], ["O", "8e", 0.1733, 0.1996, 0.3665]], "relaxed_in": "r²SCAN", "starting_structure": "a calculated one from the Alexandria database"}, "values": {"net_doping_per_cm3": [1e+18, 1e+19, 1e+20, 1e+21], "seebeck_coefficient_microvolt_per_K": {"300 K": [775, 577, 378, 177], "600 K": [792, 594, 395, 189], "900 K": [794, 595, 396, 190]}, "seebeck_coefficient_with_scattering_by_density_of_states_microvolt_per_K": {"300 K": [762, 564, 367, 178], "600 K": [804, 605, 407, 205], "900 K": [808, 610, 411, 206]}, "seebeck_coefficient_by_axis_microvolt_per_K": {"a": {"300 K": [777, 579, 380, 178], "600 K": [792, 594, 394, 189], "900 K": [793, 595, 396, 189]}, "b": {"300 K": [782, 583, 385, 188], "600 K": [800, 602, 403, 198], "900 K": [800, 601, 402, 196]}, "c": {"300 K": [736, 537, 338, 137], "600 K": [772, 573, 374, 171], "900 K": [783, 584, 385, 181]}}, "conductivity_over_relaxation_time_1e18_per_ohm_m_s": {"300 K": [0.0031, 0.031, 0.31, 2.9], "600 K": [0.0021, 0.021, 0.21, 1.9], "900 K": [0.0016, 0.016, 0.16, 1.4]}, "conductivity_over_relaxation_time_by_axis_1e18_per_ohm_m_s": {"a": {"300 K": [0.0073, 0.073, 0.73, 6.8], "600 K": [0.005, 0.05, 0.5, 4.6], "900 K": [0.0037, 0.037, 0.37, 3.4]}, "b": {"300 K": [0.0014, 0.014, 0.14, 1.3], "600 K": [0.001, 0.01, 0.1, 0.94], "900 K": [0.00077, 0.0077, 0.077, 0.72]}, "c": {"300 K": [0.00063, 0.0063, 0.062, 0.5], "600 K": [0.00034, 0.0033, 0.033, 0.29], "900 K": [0.00023, 0.0023, 0.023, 0.2]}}, "fermi_level_below_the_valence_band_top_eV": {"300 K": [-0.18, -0.12, -0.06, 0.0], "600 K": [-0.41, -0.29, -0.17, -0.04], "900 K": [-0.64, -0.46, -0.28, -0.09]}, "conductivity_mass_in_electron_masses": {"300 K": [9.1, 9.1, 9.1, 9.8], "600 K": [13, 13, 13, 14], "900 K": [18, 18, 18, 20]}, "seebeck_mass_in_electron_masses": {"300 K": [8.9, 8.9, 8.8, 7.9], "600 K": [5.1, 5.1, 5.0, 4.4], "900 K": [3.4, 3.4, 3.4, 2.9]}, "highest_power_factor_over_relaxation_time_1e10_W_per_m_K2_s": {"300 K": 9.1, "600 K": 7.0, "900 K": 5.2}, "doping_at_that_power_factor_per_cm3": {"300 K": 9e+20, "600 K": 9e+20, "900 K": 9e+20}, "seebeck_coefficient_at_that_power_factor_microvolt_per_K": {"300 K": 191, "600 K": 204, "900 K": 204}, "gap_of_these_bands_eV": 2.93}, "ground_state": {"method": "r²SCAN", "program": "dft", "energy_above_hull_meV_per_atom": 115, "magnetic_order": "none"}, "notes_on_the_results": {"notes": ["The holes are so heavy that they may hop rather than move in bands, which the calculation assumes.", "The bands have a gap of 2.93 eV, against a gap of 2.93 eV without spin–orbit coupling.", "Within 0.3 eV of their top, the valence bands have maxima at a point near k = (0.42, 0.01, 0) (2 valleys). Here k is in the reciprocal axes of the conventional cell. Valleys with a barrier of under 15 meV between them count as one."]}, "run_times": {"this_property": ["r²SCAN+SOC single point with band energies, 3 runs (16 atoms, 45 k-points): from 12 s (bands at 14 k-points) to 31 s (bands at 73 k-points) on 16 vCPUs (AMD EPYC), summing to 62 s.", "BoltzTraP2, band interpolation and Boltzmann transport (16 atoms, 8 bands, 89 irreducible k-points): 5 s on 4 vCPUs (AMD EPYC).", "BoltzTraP2, band interpolation and search for valleys (16 atoms, 8 bands, 89 irreducible k-points): 3 s on 4 vCPUs (AMD EPYC).", "Together these used 17 vCPU-minutes."]}}